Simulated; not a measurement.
{"formula": "SmRe4Si2", "space_group": "P4_2/mnm", "property": "relaxed structure and formation energy", "method": {"name": "r²SCAN", "program": "our DFT code", "known_error": "On compounds of trivalent lanthanides with 4f in the core in our tests, it missed measured volumes by 1.5% and five formation enthalpies by 0.1 eV per atom on average. Its competing phases and elements may have used one too. Put on one zero, their energies agreed within 0.13 meV per atom in nine of ten, but about one magnetic run in fifty ended in another state."}, "notes": ["A learned potential took the relaxation's first steps, and DFT finished it. No distortion of lower symmetry was looked for, except any that an order of spins or orbitals brings, so the crystal may be unstable against one.", "The values with spin–orbit coupling rest on a further run, with no atom moved. All the others leave it out. In our tests on six compounds, our DFT code and VASP differed by 0.01 eV per atom on average in the coupling's effect on the formation energy. The coupling's change in the states at the Fermi level is from a coarse mesh of k-points, which in our tests left it up to 0.06 per eV per atom off.", "The hull is built from a list of measured and predicted phases of these elements, in the same method. Most of those were relaxed by a learned potential and then loosely by DFT, which in a few left the potential's cell as it was.", "The states at the Fermi level are averaged over about 0.1 eV.", "The formation energy is relative to rhombohedral Sm, hcp Re and diamond Si.", "A real form can lie above another if it is made at high pressure or temperature. DFT can also misrank two forms, as r²SCAN puts rutile above anatase, and hcp Co above bcc.", "Sm is calculated as trivalent, with its 4f electrons held in the core, so their moment and levels are left out. Its PAW file is pslibrary's, regenerated with an added f projector that was set by agreement with VASP.", "Holding 4f in the core leaves false steps in formation energy from one lanthanide to the next. The energy above the hull mostly cancels these steps. A frozen 4f shell overstates the lanthanides' contraction. In our r²SCAN tests against measured cells, insulators' volumes were typically 2% too large with Pr or Nd and 1 to 2% too small with Dy to Tm, against 0.5% too large with Y, La or Lu.", "Its values with spin–orbit coupling are our DFT code's without it, plus the changes that VASP finds in r²SCAN, since our DFT code can't add it with our PAW files that hold 4f electrons in the core."], "values": {"formation_energy_eV_per_atom": -0.49, "energy_above_hull_meV_per_atom": 18, "band_gap_eV": 0.0, "states_at_fermi_level_per_eV_per_atom": 0.51, "unenhanced_sommerfeld_coefficient_mJ_per_K2_per_mol_of_atoms": 1.2, "density_g_per_cm3": 13.96, "volume_Å3_per_atom": 16.16, "magnetic_order_without_4f_moments": "none", "formation_energy_with_spin_orbit_eV_per_atom": -0.478, "band_gap_with_spin_orbit_eV": 0.0, "states_at_fermi_level_with_spin_orbit_per_eV_per_atom": 0.5, "dimensions_of_bonding": 3, "is_polar": false, "nearest_neighbours_Å": {"Re–Si": 2.45, "Sm–Si": 3.01}, "neighbours": {"Sm": "6 Si (4 at 3.01 and 2 at 3.04 Å) and 12 Re (4 at 3.23 and 8 at 3.34 Å)", "Re": "3 Si (1 at 2.45 and 2 at 2.56 Å), 6 Re (1 at 2.61, 1 at 2.71 and 4 at 2.82 Å) and 3 Sm (1 at 3.23 and 2 at 3.34 Å)", "Si": "6 Re (2 at 2.45 and 4 at 2.56 Å) and 3 Sm (2 at 3.01 and 1 at 3.04 Å)"}, "lowest_mixture_of_other_formulas": [{"formula": "SmRe2Si2", "space_group": "Imma", "share_of_atoms": 0.714, "formation_energy_eV_per_atom": -0.589, "structure_is_by_analogy": true}, {"formula": "Re", "share_of_atoms": 0.286}], "energy_above_that_mixture_meV_per_atom": -70}, "structure": {"cell": {"a": 7.407, "c": 4.125}, "sites": [["Sm", "2a", 0, 0, 0], ["Re", "8i", 0.1576, 0.5929, 0], ["Si", "4f", 0.2903, 0.2903, 0]], "relaxed_in": "r²SCAN", "before_relaxation": {"source": "a calculated one from the Materials Project", "space_group": "P4_2/mnm", "cell": {"a": 7.413, "c": 4.134}, "sites": [["Sm", "2a", 0, 0, 0], ["Re", "8i", 0.1575, 0.5928, 0], ["Si", "4f", 0.29, 0.29, 0]]}}, "notes_on_the_results": {"notes": ["The crystal lies 18 meV per atom above another structure of this formula, one built by analogy with a form of NdRe₄Si₂, in space group Pnnm. That structure has a formation energy of −0.508 eV per atom and 16.6 Å³ per atom, and is listed with 28 atoms in its primitive cell. On its own mesh of k-points, that structure's gap is zero in r²SCAN.", "The relaxed crystal is itself among the listed phases, one from the Materials Project, and the Materials Project or the COD lists a sample in its space group.", "No lower state came from starting with parallel spins."]}, "run_times": {"relaxation_and_ground_state": ["The learned potential PET-OMat, first guess at the structure, which DFT may not use (14 atoms): 8 s on 4 vCPUs (AMD EPYC).", "Our DFT code, r²SCAN single point, 5 runs (14 atoms): from 13 s (160 k-points, light settings) to 25 s (384 k-points) on 4 vCPUs (AMD EPYC), summing to 1.7 min.", "Our DFT code, r²SCAN relaxation, 2 runs (14 atoms, 5 steps): 11 s (160 k-points) and 16 s (384 k-points) on 16 vCPUs (AMD EPYC).", "Our DFT code, r²SCAN single point with band energies (14 atoms, 192 k-points, bands at 118 k-points): 15 s on 16 vCPUs (AMD EPYC)."]}}